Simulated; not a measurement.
{"formula": "CeCuSe2", "space_group": "P2_1/c", "property": "a calculation that gave no result", "of": {"calculation": "the electrons' response", "settings": {"functional": "hse06"}}, "method": {"name": "the electrons' response in HSE06, for the crystal as relaxed in r²SCAN", "program": "dft"}, "notes": ["The remaining notes are on the crystal's structure and ground state.", "r²SCAN leaves the 4f electron of trivalent Ce at the Fermi level, which can make an insulator a metal. A partly filled 4f shell has several states in r²SCAN, and a calculation can end in one that is up to 0.1 eV per atom above the lowest.", "Beside the open 4f shell of trivalent Ce, Eu or Yb, the gap in r²SCAN usually opens at the 4f levels, and was 4 to 8 times too narrow in our tests on five oxides.", "r²SCAN can choose the wrong magnetic order, or give one to a crystal that really has none."], "caution": "The crystal's structure or ground state is in some doubt; see the notes after the results.", "structure": {"cell": {"a": 6.808, "b": 7.519, "c": 7.197, "beta": 97.25}, "sites": [["Ce", "4e", 0.1922, 0.0497, 0.3025], ["Cu", "4e", 0.4306, 0.6574, 0.4531], ["Se", "4e", 0.0883, 0.7244, 0.4979], ["Se", "4e", 0.4082, 0.1144, 0.721]], "relaxed_in": "r²SCAN", "starting_structure": "a measured one from the Crystallography Open Database"}, "ground_state": {"method": "r²SCAN", "program": "dft", "energy_above_hull_meV_per_atom": 0, "magnetic_order": "ferromagnetic", "kind_of_order_is_decided_in_this_method": false}, "notes_on_the_results": {"notes": ["The electrons did not reach self-consistency.", "The remaining notes are on the crystal's structure and ground state.", "The magnetic order is undecided, since the lowest states are too close to rank with confidence.", "The gap depends on the order: in r²SCAN and on the same k-points, another state, with opposed spins and no net moment, has a gap that is 0.12 eV wider."]}, "run_times": {"this_calculation": ["HSE06 single point, with its SCF unconverged, 2 runs (16 atoms, 24 k-points, spin-polarised): 2.7 to 3.6 min each on 16 vCPUs (AMD EPYC)."]}}